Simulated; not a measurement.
{"material": "amorphous SiO₂/largely crystalline HfO₂ with an oxide layer of 50% Be and 50% Zr", "family": "dipole layers between amorphous silica and largely crystalline hafnia", "design": {"dopant": "Zr", "codopant": "Be", "share": 50}, "added_cations_1e14_per_cm2": {"Be": 3.63, "Zr": 3.63}, "method": "Learned potentials made this structure. NEP89 quenched the two films, and PET-MAD relaxed them, and then, with every mass set to 25 u, melted the middle of the stack at 5000 K, held it at 3200 K for 4.5 ps, cooled it to 1400 K in 9 ps and then to 100 K, and relaxed it. r²SCAN at 500 eV (PAW, Γ point, dipole correction) then relaxed it for up to 12 steps, towards 0.12 eV/Å. Atoms tagged 0 stayed where the potentials put them, and those tagged 2 moved as one body. The undoped stacks' and crystalline oxides' values were calculated beforehand in the DFT code, with the same PAW files. A threshold shift is the vacuum step of a blank, which is the same stack with a layer of HfO₂, less this stack's.", "check_against_measurements": "This method missed its check: for six elements, differences between mean shifts were 0.32 V off, where 0.25 was allowed and predicting no change gives 0.44. That supports a large change's direction, and not its size. The other quantities are unchecked. No measured shift was compared for Be. No measured shift was compared for Zr.", "limits": "There is no silicon channel, gate metal or fixed charge, and the layer was put at the interface by hand. The potentials have no explicit long-range electrostatics. PET-MAD's energies favour large dipoles more than r²SCAN's do, so it probably exaggerates differences between layers. The slab's free faces can set its gap. The melt's height is fixed by an assumed volume for each oxide, which the added thickness mostly repeats.", "note": "This is one small glass. Its step scatters from glass to glass by 0.6 to 1.2 V, depending on the layer, so only the mean of many is a prediction. A state's shares are as the DFT code divides it among the atoms, and another division would give other shares.", "zero_of_the_shifts": "The blank only adds HfO₂ to HfO₂, which should shift nothing, yet its vacuum step lies 0.26 ± 0.05 V from that of the stack with no layer, for an unknown cause. So the zero of these shifts is unsure by about that much, and those from the blank were mostly more negative than the measured ones.", "threshold_shift_of_all_cells_V": {"mean": 0.034, "standard_error": 0.067, "cells": 128, "mean_from_the_stack_with_no_layer": 0.299}, "r2SCAN": {"vacuum_step_hafnia_less_silica_eV": -1.767, "slab_gap_eV": 3.88, "highest_filled_state_shares": {"O": 0.95, "Si": 0.0, "Hf": 0.05, "Be": 0.0, "Zr": 0.0}, "lowest_empty_state_shares": {"O": 0.36, "Si": 0.0, "Hf": 0.11, "Be": 0.01, "Zr": 0.52}, "threshold_shift_V": 0.416, "largest_force_left_eV_per_angstrom": 0.049, "dopants": {"Be": {"effective_coordination_number": 3.17, "oxygen_bond_angstrom": 1.579, "share_of_its_oxygens_on_Si": 0.23, "share_of_its_oxygens_on_Hf": 0.85}, "Zr": {"effective_coordination_number": 5.13, "oxygen_bond_angstrom": 2.068, "share_of_its_oxygens_on_Si": 0.17, "share_of_its_oxygens_on_Hf": 0.83}}, "Si_O_Si_bridges": 44, "oxygens_on_one_Si": 8, "O_O_bonds": 0}, "structure_from_the_learned_potentials": {"cell_angstrom": [10.5, 10.5, 28.0], "elements": "O O O O Si O O Si O Si O Si O O O O O Si Si O O Si Si Si O Si O O O Si O O O Si Si O O O Si O Si O O Si O Si O O Si O O O O O Si O O O O O O Si O Si Si O O O Si O O Si O O Hf O O O O O Hf O Hf Hf O O O Hf Hf O Hf Hf O O Hf Hf O O O O O O O O O Hf O O Hf Hf O O O O O O O Hf O O O Hf Hf Hf O Hf Hf O O O Hf O O O Hf O O O Hf O Hf O Hf O O O O O Be O O Be Be Zr O Zr Zr O O Zr O Be O O", "tags": "11101010110011101010101001111111010100000111000000000001100111001111000111221212221211212222211111112212122121221211212111211122221221122111212211111111111111111111", "positions_angstrom": [[3.906, 4.885, 11.754], [8.161, 8.528, 9.519], [10.183, 2.523, 11.628], [5.884, 2.443, 5.448], [0.084, 1.111, 10.926], [0.564, 1.267, 5.362], [8.104, 2.32, 12.769], [8.22, 1.629, 8.248], [8.32, 6.063, 9.551], [4.386, 5.363, 10.271], [4.979, 0.571, 7.213], [3.121, 4.092, 7.63], [6.548, 9.273, 11.619], [0.255, 9.363, 9.298], [9.958, 8.015, 11.356], [8.508, 2.124, 5.208], [8.416, 7.929, 13.438], [9.2, 8.319, 5.825], [1.472, 8.381, 8.932], [8.0, 7.351, 5.219], [5.693, 0.683, 9.938], [5.835, 0.018, 8.466], [6.965, 8.101, 12.692], [1.862, 1.843, 8.725], [3.276, 1.653, 5.579], [4.265, 8.004, 8.924], [8.278, 2.199, 9.818], [3.416, 4.81, 9.076], [0.186, 5.542, 11.876], [0.69, 6.956, 11.359], [5.948, 4.943, 10.094], [1.274, 7.015, 9.817], [7.012, 6.582, 7.496], [7.305, 5.573, 10.737], [3.934, 6.487, 6.117], [2.97, 8.929, 9.231], [9.583, 1.3, 7.444], [5.411, 6.386, 5.423], [4.66, 1.943, 6.397], [0.157, 7.94, 5.176], [6.974, 6.236, 5.894], [9.322, 0.064, 10.967], [2.995, 1.676, 9.877], [8.6, 2.854, 11.31], [1.915, 0.639, 7.633], [9.534, 1.0, 5.841], [1.792, 3.168, 7.762], [2.84, 7.321, 5.258], [8.152, 7.243, 8.456], [7.395, 0.229, 8.06], [2.162, 9.77, 5.372], [4.149, 7.168, 7.559], [7.429, 4.682, 5.576], [3.195, 5.057, 6.342], [1.643, 8.293, 5.755], [5.809, 1.131, 12.589], [4.41, 6.99, 10.163], [9.048, 9.944, 5.574], [7.467, 2.858, 7.49], [6.848, 6.69, 11.85], [1.36, 0.336, 11.541], [5.552, 0.064, 11.451], [4.41, 3.12, 7.487], [1.981, 0.748, 5.988], [2.855, 0.945, 11.355], [0.467, 1.683, 9.476], [5.539, 8.949, 8.672], [3.937, 10.271, 11.571], [7.337, 3.072, 5.882], [9.196, 7.953, 7.428], [1.437, 8.235, 7.352], [9.476, 9.097, 10.274], [7.1, 6.247, 15.66], [0.688, 0.491, 18.097], [2.146, 0.488, 22.396], [0.393, 6.887, 22.821], [4.16, 3.322, 14.96], [2.149, 9.735, 20.812], [7.332, 3.19, 19.137], [5.646, 9.742, 20.809], [9.145, 0.489, 22.394], [5.646, 7.215, 21.01], [0.961, 1.87, 16.774], [5.646, 0.492, 22.393], [1.687, 4.97, 13.896], [7.463, 5.737, 18.89], [5.646, 1.965, 21.003], [5.583, 9.934, 18.713], [7.397, 8.329, 21.292], [7.396, 4.446, 22.766], [5.645, 5.741, 22.397], [0.397, 3.074, 21.294], [3.897, 4.446, 22.769], [5.305, 6.117, 17.541], [8.942, 6.858, 14.993], [8.589, 3.085, 14.827], [2.128, 8.59, 17.198], [9.214, 6.392, 17.188], [0.357, 5.634, 18.909], [7.472, 1.133, 14.818], [0.396, 4.444, 22.766], [9.146, 7.21, 21.0], [3.816, 0.605, 18.282], [7.399, 6.889, 22.819], [6.423, 0.956, 17.58], [7.397, 3.079, 21.292], [2.146, 7.207, 21.006], [7.131, 8.593, 19.087], [3.895, 8.327, 21.296], [9.115, 4.551, 18.553], [7.396, 9.696, 22.767], [0.394, 9.694, 22.763], [0.346, 3.192, 18.77], [2.146, 1.957, 21.005], [3.97, 8.583, 19.083], [2.449, 0.859, 15.847], [3.894, 6.887, 22.824], [5.755, 4.562, 18.805], [9.147, 1.96, 21.005], [10.33, 2.226, 15.252], [3.197, 8.652, 15.013], [2.054, 4.397, 18.67], [3.895, 3.078, 21.294], [2.191, 7.052, 14.255], [3.928, 3.72, 19.224], [2.112, 9.847, 18.739], [2.145, 5.738, 22.398], [5.645, 4.493, 20.811], [3.895, 1.637, 22.82], [3.897, 9.696, 22.77], [4.221, 1.846, 16.634], [7.395, 1.639, 22.818], [9.143, 9.738, 20.809], [2.507, 3.11, 17.145], [7.24, 7.298, 17.533], [9.147, 4.487, 20.808], [0.396, 1.636, 22.824], [8.401, 3.325, 16.924], [0.631, 7.169, 17.634], [4.761, 0.304, 15.448], [9.146, 5.74, 22.392], [6.761, 3.906, 14.45], [0.397, 8.324, 21.292], [2.148, 4.486, 20.813], [0.568, 8.42, 19.163], [3.926, 6.202, 15.141], [8.145, 4.379, 11.391], [6.084, 8.6, 13.991], [7.134, 2.448, 17.655], [2.444, 6.092, 17.577], [1.818, 7.511, 12.423], [6.979, 1.527, 13.372], [0.209, 4.994, 13.277], [5.553, 4.865, 15.552], [8.144, 8.606, 16.171], [3.848, 7.556, 16.843], [6.652, 9.886, 15.405], [5.692, 3.394, 17.109], [2.901, 2.11, 12.478], [3.213, 3.818, 13.277], [5.606, 8.722, 16.976], [3.323, 10.186, 15.257], [9.473, 4.934, 14.29], [0.509, 7.207, 15.383]]}, "structure_after_r2SCAN": {"cell_angstrom": [10.5, 10.5, 28.0], "elements": "O O O O Si O O Si O Si O Si O O O O O Si Si O O Si Si Si O Si O O O Si O O O Si Si O O O Si O Si O O Si O Si O O Si O O O O O Si O O O O O O Si O Si Si O O O Si O O Si O O Hf O O O O O Hf O Hf Hf O O O Hf Hf O Hf Hf O O Hf Hf O O O O O O O O O Hf O O Hf Hf O O O O O O O Hf O O O Hf Hf Hf O Hf Hf O O O Hf O O O Hf O O O Hf O Hf O Hf O O O O O Be O O Be Be Zr O Zr Zr O O Zr O Be O O", "tags": "11101010110011101010101001111111010100000111000000000001100111001111000111221212221211212222211111112212122121221211212111211122221221122111212211111111111111111111", "positions_angstrom": [[3.896, 4.858, 11.73], [8.145, 8.525, 9.51], [10.146, 2.496, 11.653], [5.884, 2.443, 5.448], [0.065, 1.096, 10.928], [0.564, 1.267, 5.362], [8.008, 2.221, 12.689], [8.22, 1.629, 8.248], [8.313, 6.049, 9.541], [4.383, 5.341, 10.249], [4.979, 0.571, 7.213], [3.121, 4.092, 7.63], [6.476, 9.166, 11.516], [0.244, 9.365, 9.293], [9.937, 8.0, 11.33], [8.508, 2.124, 5.208], [8.329, 7.89, 13.34], [9.2, 8.319, 5.825], [1.447, 8.365, 8.924], [8.0, 7.351, 5.219], [5.685, 0.678, 9.942], [5.835, 0.018, 8.466], [6.872, 8.016, 12.606], [1.862, 1.843, 8.725], [3.276, 1.653, 5.579], [4.253, 7.994, 8.928], [8.278, 2.17, 9.805], [3.389, 4.808, 9.075], [0.087, 5.498, 11.781], [0.625, 6.9, 11.276], [5.928, 4.878, 10.023], [1.196, 6.967, 9.737], [7.012, 6.582, 7.496], [7.277, 5.507, 10.681], [3.934, 6.487, 6.117], [2.943, 8.889, 9.254], [9.583, 1.3, 7.444], [5.411, 6.386, 5.423], [4.66, 1.943, 6.397], [0.157, 7.94, 5.176], [6.974, 6.236, 5.894], [9.303, 0.052, 10.962], [3.004, 1.63, 9.853], [8.568, 2.808, 11.288], [1.915, 0.639, 7.633], [9.534, 1.0, 5.841], [1.792, 3.168, 7.762], [2.84, 7.321, 5.258], [8.152, 7.243, 8.456], [7.395, 0.229, 8.06], [2.162, 9.77, 5.372], [4.149, 7.168, 7.559], [7.429, 4.682, 5.576], [3.195, 5.057, 6.342], [1.643, 8.293, 5.755], [5.739, 0.941, 12.629], [4.424, 6.966, 10.155], [9.048, 9.944, 5.574], [7.467, 2.858, 7.49], [6.777, 6.592, 11.801], [1.335, 0.304, 11.531], [5.502, -0.031, 11.409], [4.41, 3.12, 7.487], [1.981, 0.748, 5.988], [2.836, 0.876, 11.31], [0.475, 1.702, 9.498], [5.516, 8.954, 8.677], [3.89, 10.176, 11.501], [7.337, 3.072, 5.882], [9.196, 7.953, 7.428], [1.437, 8.235, 7.352], [9.462, 9.094, 10.26], [6.976, 6.124, 15.517], [0.534, 0.342, 17.93], [1.971, 0.326, 22.234], [0.218, 6.725, 22.658], [4.029, 3.212, 14.871], [1.974, 9.573, 20.65], [7.164, 3.037, 18.989], [5.472, 9.58, 20.646], [8.97, 0.327, 22.232], [5.471, 7.053, 20.847], [0.822, 1.718, 16.606], [5.471, 0.33, 22.23], [1.549, 4.88, 13.79], [7.305, 5.585, 18.736], [5.471, 1.803, 20.84], [5.422, 9.794, 18.56], [7.222, 8.167, 21.13], [7.222, 4.284, 22.603], [5.471, 5.579, 22.235], [0.222, 2.912, 21.132], [3.722, 4.284, 22.606], [5.155, 5.973, 17.398], [8.82, 6.776, 14.871], [8.487, 3.006, 14.721], [1.968, 8.449, 17.047], [9.065, 6.27, 17.048], [0.199, 5.482, 18.75], [7.408, 1.037, 14.769], [0.221, 4.282, 22.603], [8.972, 7.048, 20.837], [3.661, 0.454, 18.14], [7.224, 6.727, 22.657], [6.294, 0.806, 17.457], [7.222, 2.917, 21.129], [1.971, 7.045, 20.844], [6.965, 8.441, 18.952], [3.72, 8.165, 21.134], [8.96, 4.413, 18.412], [7.221, 9.535, 22.605], [0.22, 9.532, 22.6], [0.188, 3.04, 18.621], [1.971, 1.796, 20.842], [3.808, 8.415, 18.917], [2.311, 0.716, 15.688], [3.719, 6.725, 22.662], [5.594, 4.413, 18.653], [8.972, 1.798, 20.842], [10.237, 2.155, 15.073], [3.103, 8.53, 14.911], [1.892, 4.247, 18.509], [3.72, 2.916, 21.132], [2.081, 6.949, 14.145], [3.765, 3.554, 19.058], [1.944, 9.703, 18.578], [1.971, 5.576, 22.235], [5.47, 4.331, 20.648], [3.72, 1.476, 22.658], [3.722, 9.534, 22.607], [4.067, 1.73, 16.492], [7.22, 1.477, 22.655], [8.969, 9.576, 20.647], [2.342, 2.97, 16.987], [7.093, 7.162, 17.399], [8.972, 4.325, 20.646], [0.221, 1.474, 22.661], [8.258, 3.203, 16.793], [0.487, 7.027, 17.487], [4.642, 0.198, 15.324], [8.971, 5.578, 22.229], [6.623, 3.759, 14.316], [0.222, 8.162, 21.129], [1.973, 4.324, 20.65], [0.41, 8.27, 19.013], [3.805, 6.062, 15.0], [8.109, 4.328, 11.364], [5.967, 8.485, 13.89], [6.98, 2.308, 17.514], [2.3, 5.949, 17.437], [1.783, 7.423, 12.318], [6.901, 1.444, 13.34], [0.084, 4.909, 13.167], [5.442, 4.748, 15.42], [8.005, 8.486, 16.063], [3.705, 7.427, 16.727], [6.538, 9.793, 15.291], [5.567, 3.246, 16.967], [2.92, 2.042, 12.422], [3.115, 3.771, 13.199], [5.464, 8.594, 16.832], [3.217, 10.066, 15.109], [9.344, 4.851, 14.166], [0.375, 7.103, 15.246]]}, "run_times": ["melt and quench of 2 cells with the learned potential PET-MAD, 64 runs (164 atoms): 2,131 to 5,766 s each on 4 vCPUs (AMD EPYC, Intel Xeon).", "r²SCAN relaxation, 128 runs (164 atoms): 101 to 643 s each on 16 vCPUs (AMD EPYC, Intel Xeon).", "HSE06 single point, 4 runs (164 atoms): 531 to 794 s each on 16 vCPUs (AMD EPYC, Intel Xeon)."]}